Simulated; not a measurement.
{"formula": "La8Mg2Zn", "space_group": "C2/m", "property": "optical response and colour of a metal", "method": {"name": "r²SCAN", "program": "dft", "known_error": "In our tests on 21 metals, its reflectance near 633 nm missed the measured one by 4 percentage points in the median, but by 19 to 28 in copper, TiN and AuAl₂, and in an earlier test by 38 in VN."}, "notes": ["The spectrum is that of independent particles, without local fields or spin–orbit coupling. The free electrons' damping isn't calculated, but taken as 0.1 eV. The transitions between bands are smeared by 0.1 eV, and their lifetimes, which would smooth peaks and dips, are left out.", "A reflectance is a flat surface's at normal incidence, and the colour is that of its mirror reflection in daylight. They and ε are means over polarisations. The film is free-standing and has that mean ε, and the sunlight is AM1.5G. The sphere is far smaller than the wavelength, and a value for a range is a mean over photon energy.", "r²SCAN misplaces the f levels of La, so the transitions from or to them are unreliable.", "The lowest plasmon is taken as the first energy at which ε₁ rises through zero with an ε₂ under 2, or under 5 if that zero is sharp. The strongest peak of energy loss can lie far higher. Over 8 eV ε₁ often grazes zero, so the plasmon can be many eV wide, and another zero could have counted. Its energy hasn't been tested against measurement."], "structure": {"cell": {"a": 17.128, "b": 5.572, "c": 9.022, "beta": 121.34}, "sites": [["La", "4i", 0.0846, 0, 0.4299], ["La", "4i", 0.1786, 0, 0.952], ["La", "4i", 0.3696, 0, 0.8245], ["La", "4i", 0.426, 0, 0.2805], ["Mg", "4i", 0.2689, 0, 0.3902], ["Zn", "2a", 0, 0, 0]], "relaxed_in": "r²SCAN", "starting_structure": "a calculated one from the Alexandria database"}, "values": {"unscreened_plasma_energy_of_free_electrons_eV": 2.43, "least_unscreened_plasma_energy_over_polarisations_eV": 2.16, "polarisation_of_plasmon_and_onset": "in the direction in which the crystal conducts best", "lowest_plasmon_eV": 10.48, "interband_onset_eV": null, "reflectance_percent": {"450 nm": 65, "550 nm": 70, "633 nm": 69, "650 nm": 69}, "permittivity_at_633_nm": {"ε1": -14, "ε2": 24}, "interband_ε2": {"0.5 eV": 105, "0.75 eV": 63, "1 eV": 46, "1.25 eV": 38, "1.5 eV": 34, "2 eV": 22, "3 eV": 8.2, "5 eV": 3.5}, "plasmonic_quality_−ε1/ε2_at_633_nm": 0.59, "colour_CIELAB": {"L*": 87, "a*": -1, "b*": 3, "C*": 3}, "sunlight_absorbed_by_an_opaque_piece_percent": 32, "daylight_through_a_10_nm_film_percent": 22, "width_of_hyperbolic_range_eV": 0.0, "absorption_of_a_small_sphere_in_water_um2_per_um3": {"400 to 700 nm": 17, "700 to 1350 nm": 3.9}, "mean_interband_ε2_from_800_to_2500_nm": 52}, "ground_state": {"method": "r²SCAN", "program": "dft", "energy_above_hull_meV_per_atom": 47, "magnetic_order": "none"}, "notes_on_the_results": {"notes": ["The free electrons' plasma energy is 2.43 eV (2.6 along b, 2.5 at 44° from a and 2.2 at 13° from c). The plasmon is given for light polarised in the direction in which the crystal conducts best. With the transitions between bands, the lowest plasmon lies at 10.48 eV, where that polarisation's ε₁ rises through zero and ε₂, with the free electrons' part, is 0.34.", "For light polarised in the direction in which the crystal conducts best, the ε₂ of the transitions between bands is already over 1 at 0.3 eV, the lowest energy that is looked at, so no onset is given. A clear window, in which it stays under 1 just above the plasmon, is looked for only where the plasmon lies under 5 eV.", "The absorption of a small sphere of it in water has no strong, clear peak between 0.5 and 5 eV, but rises to 150 μm² per μm³ by 5 eV. The sphere's plasmon needs ε₁ near −3.5 and a small ε₂.", "From 0.3 eV, the lowest energy that is looked at, to 0.45 eV, ε₁ is negative for one polarisation and positive for another. But to count as hyperbolic it has to be larger in size than ε₂ in both, and no such range is 0.05 eV wide. Within that stretch it comes nearest at 0.36 eV, where ε is −31 + 132i along b and 14 + 149i at 24° from c."]}, "run_times": {"this_property": ["r²SCAN single point with independent-particle optics (11 atoms, 200 k-points, 100-point k-mesh for the optics, 256 bands, k·p interpolation between the k-points): 80 s on 16 vCPUs (AMD EPYC)."]}}